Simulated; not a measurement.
{"formula": "C6H11N3", "space_group": "C2/c", "property": "point defect", "of": {"defect": "C vacancy", "site": ["C", "8f", 0.2286, 0.1232, 0.6586]}, "method": {"name": "r²SCAN+rVV10 supercell at one k-point, searched from several starting structures in PBEsol, corrected for its size, and set against HSE06's band edges", "program": "VASP 6.6.1, with our DFT code for the band edges and the permittivity, and pydefect 0.10.1 for the correction"}, "notes": ["Only the nearest neighbours are listed, so longer bonds may be left out.", "The remaining notes are on the crystal's structure and ground state.", "In a crystal of molecules, the gap in r²SCAN+rVV10 was typically 35 to 45% narrower than by G₀W₀ in our tests."], "caution": "Some of these results are doubtful; see the notes after them.", "values": {"stable_charges": null, "transition_levels": null, "formation_energy_with_fermi_level_at_valence_band_top_eV": null, "formation_energy_with_fermi_level_in_mid_gap_eV": null}, "structure": {"cell": {"a": 18.629, "b": 7.373, "c": 9.602, "beta": 101.21}, "sites": [["C", "8f", 0.049, 0.2235, 0.0972], ["C", "8f", 0.0766, 0.3555, -0.0039], ["C", "8f", 0.1001, 0.0807, 0.6864], ["C", "8f", 0.1586, 0.1373, 0.0509], ["C", "8f", 0.1558, 0.2173, 0.6544], ["C", "8f", 0.2286, 0.1232, 0.6586], ["H", "8f", 0.0089, 0.1883, 0.4318], ["H", "8f", 0.0447, 0.3409, 0.8872], ["H", "8f", 0.0459, 0.1421, 0.6764], ["H", "8f", 0.0605, 0.2759, 0.207], ["H", "8f", 0.072, 0.4965, 0.0274], ["H", "8f", 0.1162, 0.0299, 0.7958], ["H", "8f", 0.137, 0.2745, 0.5484], ["H", "8f", 0.1619, 0.3268, 0.7321], ["H", "8f", 0.2321, 0.2841, 0.3751], ["H", "8f", 0.2481, 0.4186, 0.2321], ["H", "8f", 0.2653, 0.0922, 0.0396], ["N", "8f", 0.0951, 0.067, 0.0851], ["N", "8f", 0.1529, 0.3031, 0.002], ["N", "8f", 0.2185, 0.0318, 0.0621]], "relaxed_in": "r²SCAN+rVV10", "starting_structure": "a measured one from the Crystallography Open Database"}, "ground_state": {"method": "r²SCAN+rVV10", "program": "our DFT code", "energy_above_hull_meV_per_atom": 141, "magnetic_order": "none"}, "notes_on_the_results": {"notes": ["Charges from +2 to −2 were calculated, in a supercell of 160 atoms whose images lie 10.0 Å apart. There, at one mean-value k-point, away from Γ, VASP relaxed 15 defect structures with PBEsol, and then, with r²SCAN+rVV10, the best at each charge that the defect held. A relaxation stops, often at its first step in the second functional, once it is predicted to gain under 4 meV more in the first or 8 meV in the second, and that gain is counted. One that runs out of steps may have up to 50 meV left. The size correction (after Kumagai and Oba) uses a static permittivity of 2.9 to 3.5 by axis. Of two sites it is on the one that is lowest at a charge of 0, by 1.00 eV in PBEsol. Its other charges were started only there, and on another site its levels may differ. Of the six sites that C has, only three were calculated.", "The band edges are HSE06's, by our DFT code, 5.4 eV apart. Aligned by the mean electrostatic potential, HSE06's valence-band top lies 0.54 eV below r²SCAN+rVV10's, and its conduction-band bottom 0.44 eV above r²SCAN+rVV10's, whose gap is 4.39 eV with the supercell's settings. Unless it is said below, a deep level stays put while those edges move, so its depth changes by that edge's shift.", "The defect's levels aren't settled, since at a charge of +2 a run didn't finish or didn't settle, and at a charge of −2 the whole cell rearranged.", "The study goes on without counting those runs of the defect, so none of the numbers below is settled. That leaves no calculated state at a charge of +2 and −2, though one there may be stable. It may lie far lower, so any formation energy below may be far too high, and any charge beyond those that were calculated is a guess. The states that are counted give no level in the gap.", "At a charge of 0, one H atom nearby moves 1.7 Å, into the empty site, and then has 1 C at 1.10 Å, while one other H atom moves 1.4 Å, and 4 atoms have between them formed 1 H–N bond of 1.00 Å and 1 C–H bond of 1.10 Å.", "Formation energy, not settled: −0.12 eV with the Fermi level in mid-gap (−0.12 eV at the valence-band top and −0.12 eV at the conduction-band bottom), with a chemical potential, counted from the element at 0 K, of 0.00 eV for C, in equilibrium with elemental C, solid CH₄ from the Materials Project and solid NH₃ from the Materials Project. By these energies the crystal can't form from H₂ and N₂ at 1000 K and 1 bar (−0.71 eV for H and −1.03 eV for N), so, of the growths that its competing phases allow, the one that needs the least of those gases is taken, whether or not it is the best. Where the energy is below zero, the defect would form until it had moved the Fermi level. These energies put the crystal 141 meV per atom above its competing phases of other formulas, so it is taken as level with them, which narrows the chemical potentials' range or fixes them.", "At a charge of +2 and −2 at least one starting structure didn't settle, or rearranged the whole cell, and is left out. It didn't settle on every site, so a lower one may have been missed.", "These further numbers aren't settled. A state at a charge of −2 isn't counted, since the whole cell rearranged. If it is counted, then by r²SCAN+rVV10's own states, at 0, −1 and −2, (0/−2) lies 1.05 eV below the conduction-band bottom.", "The remaining notes are on the crystal's structure and ground state.", "Its volume ends 6% smaller than in the measured structure from which it began. The calculation leaves out thermal and zero-point expansion."], "on_the_method": {"known_error": "This sort of defect wasn't checked systematically, but donors' levels deeper than 0.1 eV were 0.4 eV from measured ones on average, and anion vacancies' 0.6 eV; formation energies were 0.5 eV off for Schottky and Frenkel pairs, nearly all in halides, and a like calculation of neutral oxygen vacancies was 0.8 eV off."}}, "run_times": {"this_property": ["Our DFT code, r²SCAN single point, 2 runs (80 atoms): 8 s (15 k-points) and 40 s (72 k-points) on 16 vCPUs (Intel Xeon).", "Our DFT code, r²SCAN single point with band energies, 3 runs (80 atoms): from 11 s (15 k-points, bands at 16 k-points) to 25 s (15 k-points, bands at 51 k-points) on 16 vCPUs, summing to 54 s.", "Our DFT code, HSE06 single point with band energies (80 atoms, 9 k-points, bands at 2 k-points): 4.7 min on 16 vCPUs (Intel Xeon).", "Our DFT code, r²SCAN DFPT Γ-point phonons, permittivity and Born charges with their ground state (80 atoms, 15 k-points, further k-points of its own for the field's response): 3.6 min on 16 vCPUs (Intel Xeon).", "pydefect, finite-size charge corrections, 15 runs: 2 to 4 s each on 4 vCPUs (Intel Xeon), summing to 36 s.", "Its runs, timed or not, include those on the perfect crystal, and any on an element, but not those behind its hull of competing phases."]}}